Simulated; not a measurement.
{"formula": "Y3Tl5", "space_group": "Cmcm", "property": "optical response and colour of a metal", "method": {"name": "r²SCAN", "program": "dft", "known_error": "In our tests on 21 metals, its reflectance near 633 nm missed the measured one by 4 percentage points in the median, but by 19 to 28 in copper, TiN and AuAl₂, and in an earlier test by 38 in VN."}, "notes": ["The spectrum is that of independent particles, without local fields or spin–orbit coupling. The free electrons' damping isn't calculated, but taken as 0.1 eV. The transitions between bands are smeared by 0.1 eV, and their lifetimes, which would smooth peaks and dips, are left out.", "A reflectance is a flat surface's at normal incidence, and the colour is that of its mirror reflection in daylight. They and ε are means over polarisations. The film is free-standing and has that mean ε, and the sunlight is AM1.5G. The sphere is far smaller than the wavelength, and a value for a range is a mean over photon energy.", "The lowest plasmon is taken as the first energy at which ε₁ rises through zero with an ε₂ under 2, or under 5 if that zero is sharp. The strongest peak of energy loss can lie far higher. Over 8 eV ε₁ often grazes zero, so the plasmon can be many eV wide, and another zero could have counted. Its energy hasn't been tested against measurement."], "structure": {"cell": {"a": 10.023, "b": 8.119, "c": 10.487}, "sites": [["Y", "4c", 0, 0.119, 0.25], ["Y", "8e", 0.2953, 0, 0], ["Tl", "4c", 0, 0.5056, 0.25], ["Tl", "8f", 0, 0.1955, 0.539], ["Tl", "8g", 0.2199, 0.7932, 0.25]], "relaxed_in": "r²SCAN", "starting_structure": "a calculated one from the Materials Project"}, "values": {"unscreened_plasma_energy_of_free_electrons_eV": 3.26, "least_unscreened_plasma_energy_over_polarisations_eV": 3.13, "polarisation_of_plasmon_and_onset": "none, as they are those of the mean ε", "lowest_plasmon_eV": 11.28, "interband_onset_eV": null, "reflectance_percent": {"450 nm": 57, "550 nm": 59, "633 nm": 61, "650 nm": 61}, "permittivity_at_633_nm": {"ε1": -5.5, "ε2": 22}, "interband_ε2": {"0.5 eV": 78, "0.75 eV": 51, "1 eV": 46, "1.25 eV": 34, "1.5 eV": 30, "2 eV": 21, "3 eV": 13, "5 eV": 7.0}, "plasmonic_quality_−ε1/ε2_at_633_nm": 0.25, "colour_CIELAB": {"L*": 81, "a*": 1, "b*": 2, "C*": 2}, "sunlight_absorbed_by_an_opaque_piece_percent": 37, "daylight_through_a_10_nm_film_percent": 22, "width_of_hyperbolic_range_eV": 0.0, "absorption_of_a_small_sphere_in_water_um2_per_um3": {"400 to 700 nm": 15, "700 to 1350 nm": 4.3}, "mean_interband_ε2_from_800_to_2500_nm": 45}, "ground_state": {"method": "r²SCAN", "program": "dft", "energy_above_hull_meV_per_atom": 0, "magnetic_order": "none"}, "notes_on_the_results": {"notes": ["The free electrons' plasma energy is 3.26 eV (3.4 along a, 3.1 along b and 3.3 along c). With the transitions between bands, the lowest plasmon lies at 11.28 eV, where the mean ε₁ rises through zero and ε₂, with the free electrons' part, is 0.46.", "The mean ε₂ of the transitions between bands is already over 1 at 0.3 eV, the lowest energy that is looked at, so no onset is given. A clear window, in which it stays under 1 just above the plasmon, is looked for only where the plasmon lies under 5 eV.", "At 633 nm, depending on the polarisation, it reflects 61% along a, 63% along b and 58% along c, a contrast of 5 points.", "The absorption of a small sphere of it in water has no strong, clear peak between 0.5 and 5 eV, but rises to 74 μm² per μm³ by 5 eV. The sphere's plasmon needs ε₁ near −3.5 and a small ε₂.", "From 0.73 eV to 1.08 eV, ε₁ is negative for one polarisation and positive for another, and that is the widest of several such stretches. But to count as hyperbolic it has to be larger in size than ε₂ in both, and no such range is 0.05 eV wide. Within that stretch it comes nearest at 0.92 eV, where ε is −9.7 + 47i along a, −9.5 + 54i along b and 5.2 + 44i along c."]}, "run_times": {"this_property": ["r²SCAN single point with independent-particle optics (16 atoms, 144 k-points, 147 empty bands): 34 min on 16 vCPUs (AMD EPYC)."]}}